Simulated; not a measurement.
{"formula": "GeS2", "space_group": "I4_1/acd", "property": "band gap", "method": {"name": "HSE06, without phonons or spin–orbit coupling, but for the values that name the coupling", "program": "dft", "known_error": "In our tests on 150 semiconductors to which it gave 1 to 4 eV, HSE06 missed the measured gap by 0.3 eV on average, and was up to about 1 eV too narrow in ionic ones."}, "notes": ["HSE06's band edges were sought on its k-mesh, at points where the ground state's bands lie at or near their edges, and where its own levels pointed to a narrower gap. So a place that symmetry doesn't fix is usually taken from those bands, and is only rough.", "Coordinates of k are in the reciprocal axes of the conventional cell."], "values": {"band_gap_eV": 3.36, "gap_type": "indirect, but nearly direct", "valence_top_at": "Γ", "conduction_bottom_at": "near k = (0, 0, 0.33)", "least_direct_gap_eV": 3.37, "least_direct_gap_at": "near k = (0, 0, 0.22)", "band_gap_with_spin_orbit_eV": 3.36}, "measured": ["Measured on GeS2 (phase not stated): band gap 3.4 eV.", "Measured on GeS2 (amorphous): optical gap 3.2 eV (298 K, approximate)."], "structure": {"origin_choice": 2, "cell": {"a": 11.046, "c": 18.837}, "sites": [["Ge", "32g", 0.0943, 0.1247, 0.3109], ["S", "16d", 0, 0.25, 0.0137], ["S", "16e", 0.2125, 0, 0.25], ["S", "32g", 0.0307, 0.0136, 0.8759]], "relaxed_in": "r²SCAN+rVV10", "starting_structure": "a calculated one from the Materials Project"}, "ground_state": {"method": "r²SCAN+rVV10", "program": "dft", "energy_above_hull_meV_per_atom": 0, "band_gap_eV": 2.55, "magnetic_order": "none"}, "notes_on_the_results": {"notes": ["At their nearest, the two edges' k-points lie 0.11 Å⁻¹ apart.", "Spin–orbit coupling doesn't change the gap in r²SCAN on this structure, and so is taken not to change HSE06's."]}, "run_times": {"this_property": ["HSE06 single point with band energies (48 atoms, 9 k-points, bands at 6 k-points): 82 s on 32 vCPUs (AMD EPYC).", "r²SCAN single point (48 atoms, 2×2×2 k-mesh): 22 s on 4 vCPUs (AMD EPYC).", "r²SCAN single point (48 atoms, 32 k-points): 20 s on 16 vCPUs (AMD EPYC).", "r²SCAN single point with band energies, 3 runs (48 atoms, 2×2×2 k-mesh): from 20 s (bands at 6 k-points) to 40 s (bands at 31 k-points) on 16 vCPUs (AMD EPYC), summing to 84 s.", "r²SCAN+SOC single point with band energies (48 atoms, 2×2×2 k-mesh, with a search for the band edges over many further k-points): 58 s on 16 vCPUs (AMD EPYC).", "Together these used 88 vCPU-minutes.", "Of these, the runs added for a study of the band edges with spin–orbit coupling (methods run: r²SCAN, r²SCAN+SOC) used 45 vCPU-minutes.", "A calculation may also rest on runs that weren't added for it."]}}